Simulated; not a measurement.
{"formula": "Y8AgGe3Te4", "space_group": "R-3m", "property": "plasma frequency and Fermi velocity", "method": {"name": "r²SCAN+rVV10", "program": "The DFT code and BoltzTraP2 26.3.1", "known_error": "In our tests on 28 metals, its plasma frequencies missed the measured ones by 13% in the median and were mostly too high, most of all in the magnets Fe and FeSn, at 1.7 and 2.6 times the measured."}, "notes": ["BoltzTraP2 interpolated the bands from 417 irreducible k-points. The sums over the Fermi surface are at 300 K, without spin–orbit coupling. The plasma frequency is Drude's, unscreened. All electrons are taken to have one mean free path λ, which isn't calculated. Correlations that make electrons heavier are left out."], "values": {"plasma_frequency_eV": 2.06, "rms_fermi_velocity_1e5_m_per_s": 3.17, "resistivity_times_mean_free_path_1e-16_ohm_m2": 38.7, "lowest_plasma_frequency_eV": 1.95, "highest_plasma_frequency_eV": 2.25, "resistivity_times_mean_free_path_along_best_axis_1e-16_ohm_m2": 32.3, "resistivity_times_mean_free_path_along_worst_axis_1e-16_ohm_m2": 42.9}, "structure": {"cell": {"a": 8.457, "c": 21.229}, "sites": [["Y", "6c", 0, 0, 0.2606], ["Y", "18h", 0.1617, 0.8383, 0.5912], ["Ag", "3a", 0, 0, 0], ["Ge", "9e", 0.5, 0, 0], ["Te", "3b", 0, 0, 0.5], ["Te", "9d", 0.5, 0, 0.5]], "relaxed_in": "r²SCAN+rVV10", "starting_structure": "a calculated one from the Alexandria database"}, "ground_state": {"method": "r²SCAN+rVV10", "program": "dft", "energy_above_hull_meV_per_atom": 57, "magnetic_order": "none"}, "notes_on_the_results": {"notes": ["The plasma frequency is 1.95 eV in the ab plane and 2.25 along c, with a root mean square of 2.06. On their own k-mesh, these sums have 0.44 states per eV and atom at the Fermi level.", "The resistivity times λ is 42.9 × 10⁻¹⁶ Ω m² in the ab plane and 32.3 along c, with a harmonic mean of 38.7."]}, "run_times": {"this_property": ["r²SCAN+rVV10 single point with band energies, 7 runs (16 atoms, 5×5×5 k-mesh): from 20 s (bands at 32 k-points) to 71 s (bands at 320 k-points) on 16 vCPUs, summing to 4.8 min.", "BoltzTraP2, band interpolation and Boltzmann transport, 4 runs (16 atoms): from 2 s (4 bands, 32 irreducible k-points) to 3 s (6 bands, 417 irreducible k-points) on 4 vCPUs (AMD EPYC), summing to 9 s.", "Together these used 77 vCPU-minutes."]}}